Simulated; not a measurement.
{"formula": "Sr10MgRu4O20", "space_group": "I4/m", "property": "band gap", "method": {"name": "HSE06, without phonons or spin–orbit coupling", "program": "dft", "known_error": "In our one test on a magnet of a 4d or 5d metal HSE06's gap was about 2 eV wider than the measured one, and in 44 magnetic insulators of 3d metals it missed by 0.7 eV on average."}, "notes": ["Whether the gap is direct is left open, since the calculated cell is nearly 5 copies of a smaller one, whose bands it folds together.", "The remaining notes are on the crystal's structure and ground state.", "r²SCAN can choose the wrong magnetic order, or give one to a crystal that really has none."], "caution": "Some of these results are doubtful; see the notes after them.", "structure": {"cell": {"a": 8.677, "c": 12.734}, "sites": [["Sr", "4e", 0, 0, 0.3535], ["Sr", "16i", 0.0971, 0.2926, 0.1468], ["Mg", "2a", 0, 0, 0], ["Ru", "8h", 0.199, 0.6006, 0], ["O", "4c", 0, 0.5, 0], ["O", "4e", 0, 0, 0.1662], ["O", "8h", 0.1009, 0.7923, 0], ["O", "8h", 0.2988, 0.3991, 0], ["O", "16i", 0.1016, 0.2988, 0.3399]], "relaxed_in": "r²SCAN", "starting_structure": "a guess, made by putting other elements into another crystal's structure, and relaxing or resizing it with learned potentials"}, "values": {"band_gap_eV": 1.05, "gap_type": null, "least_direct_gap_eV": null}, "ground_state": {"method": "r²SCAN", "program": "dft", "energy_above_hull_meV_per_atom": 0, "band_gap_eV": 0.39, "magnetic_order": "antiferromagnetic"}, "notes_on_the_results": {"notes": ["HSE06 can hold up moments and open a false gap in a compound of a 4d or 5d metal that is really a metal, as many ruthenates and molybdates are.", "The remaining notes are on the crystal's structure and ground state.", "Against the structure on which the magnetic orders were first compared, the lowest one's relaxation strains the crystal by up to 1.1%.", "The ground state leaves out spin–orbit coupling, which is strong on Ru, and can change or remove the moments, and with them the order and any gap."]}, "run_times": {"this_property": ["HSE06 single point with band energies (35 atoms, 16 k-points, bands at 8 k-points, spin-polarised): 2.2 min on 16 vCPUs (AMD EPYC)."]}}